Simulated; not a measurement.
{"formula": "TiAs2O7", "space_group": "P2_1/c", "property": "phonon spectrum", "method": {"name": "harmonic phonons by finite displacements in r²SCAN", "program": "The DFT code for the forces and phonopy 4.13 for the interpolation, with our own scripts for the force constants and sums", "known_error": "In our tests of r²SCAN on insulators without moments, the highest optical frequency at Γ, without any longitudinal shift, was typically 1.3% from the measured one (91 crystals) and the entropy at 298 K 1.2% (62), with nine in ten within about 6 and 4%, but one soft polar mode was 30% too low."}, "notes": ["The force constants are from frozen waves at 8 distinct wavevectors, on a superlattice that is at least 10 Å across.", "The LO–TO splitting is from Born charges and ε∞ found by perturbation theory with r²SCAN.", "The optical frequencies at Γ are without the shift of the longitudinal modes.", "The sums over the modes are given whether or not the crystal survives to each temperature, and leave out anharmonicity and thermal expansion.", "An instability between the calculated wavevectors could be missed, as could a weak one to a uniform strain.", "The Debye temperature is that of a Debye spectrum with the same mean frequency, and can lie far from the usual one, which rests on the sound waves.", "Wavevectors q are in the reciprocal axes of the conventional cell.", "The remaining notes are on the crystal's structure and ground state.", "In a wide-gap oxide of Ti, V, Nb, Ta, Mo or W, the gap in r²SCAN is typically 0 to 15% below the measured edge of absorption, by our tests."], "caution": "Some of these results are doubtful; see the notes after them.", "values": {"has_imaginary_modes": false, "highest_frequency_cm-1": 1011, "optical_frequencies_at_gamma_cm-1": [58, 65, 72, 72, 85, 87, 89, 103, 108, 108, 114, 126, 130, 138, 138, 147, 151, 166, 170, 178, 179, 192, 192, 194, 195, 202, 204, 209, 212, 217, 223, 225, 236, 240, 241, 249, 253, 254, 256, 256, 269, 275, 276, 280, 280, 289, 289, 297, 302, 302, 307, 309, 315, 320, 324, 325, 325, 344, 345, 349, 351, 352, 357, 364, 379, 382, 385, 401, 407, 426, 429, 433, 444, 448, 451, 454, 455, 459, 461, 463, 483, 490, 500, 501, 516, 567, 575, 581, 582, 774, 780, 784, 791, 817, 819, 820, 822, 823, 831, 833, 836, 840, 843, 844, 844, 845, 911, 917, 922, 924, 930, 937, 948, 968, 986, 993, 1000], "highest_longitudinal_frequency_at_gamma_cm-1": 1004, "frequencies_at_zone_boundary_cm-1": {"q = (0, 1/2, 0)": [38, 38, 43, 43, 59, 59, 75, 75, 89, 89, 100, 100, 108, 108, 134, 134, 140, 140, 144, 144, 175, 175, 178, 178, 188, 188, 197, 197, 203, 203, 209, 209, 222, 222, 232, 232, 247, 247, 249, 249, 258, 258, 262, 262, 279, 279, 288, 288, 292, 292, 295, 295, 304, 304, 317, 317, 329, 329, 331, 331, 342, 342, 352, 352, 359, 359, 369, 369, 380, 380, 414, 414, 431, 431, 439, 439, 451, 451, 456, 456, 464, 464, 483, 483, 498, 498, 520, 520, 572, 572, 582, 582, 778, 778, 793, 793, 818, 818, 822, 822, 831, 831, 839, 839, 843, 843, 844, 844, 912, 912, 924, 924, 932, 932, 955, 955, 977, 977, 1000, 1000], "q = (0, 0, 1/2)": [50, 50, 59, 59, 72, 72, 73, 73, 89, 89, 104, 104, 114, 114, 130, 130, 144, 144, 148, 148, 161, 161, 175, 175, 188, 188, 195, 195, 203, 203, 209, 209, 216, 216, 224, 224, 239, 239, 252, 252, 262, 262, 270, 270, 275, 275, 284, 284, 286, 286, 300, 300, 306, 306, 322, 322, 329, 329, 331, 331, 342, 342, 351, 351, 362, 362, 369, 369, 385, 385, 412, 412, 430, 430, 440, 440, 454, 454, 456, 456, 461, 461, 475, 475, 499, 499, 518, 518, 575, 575, 577, 577, 779, 779, 803, 803, 817, 817, 822, 822, 824, 824, 835, 835, 843, 843, 844, 844, 916, 916, 917, 917, 937, 937, 951, 951, 983, 983, 1000, 1000], "q = (0, 1/2, 1/2)": [51, 51, 60, 60, 70, 70, 78, 78, 93, 93, 98, 98, 119, 119, 123, 123, 141, 141, 148, 148, 164, 164, 174, 174, 193, 193, 198, 198, 205, 205, 209, 209, 216, 216, 221, 221, 239, 239, 246, 246, 266, 266, 266, 266, 279, 279, 281, 281, 291, 291, 292, 292, 300, 300, 326, 326, 328, 328, 337, 337, 344, 344, 350, 350, 354, 354, 369, 369, 396, 396, 417, 417, 424, 424, 434, 434, 457, 457, 459, 459, 459, 459, 474, 474, 502, 502, 516, 516, 576, 576, 576, 576, 781, 781, 801, 801, 818, 818, 822, 822, 824, 824, 834, 834, 843, 843, 844, 844, 916, 916, 917, 917, 937, 937, 951, 951, 981, 981, 1002, 1002], "q = (1/2, 0, 1/2)": [58, 58, 76, 76, 83, 83, 92, 92, 111, 111, 124, 124, 128, 128, 141, 141, 146, 146, 157, 157, 165, 165, 179, 179, 186, 186, 194, 194, 205, 205, 208, 208, 220, 220, 230, 230, 239, 239, 244, 244, 246, 246, 264, 264, 267, 267, 280, 280, 284, 284, 289, 289, 306, 306, 315, 315, 317, 317, 326, 326, 338, 338, 353, 353, 363, 363, 373, 373, 382, 382, 407, 407, 434, 434, 441, 441, 455, 455, 463, 463, 474, 474, 484, 484, 489, 489, 509, 509, 578, 578, 581, 581, 774, 774, 780, 780, 820, 820, 824, 824, 829, 829, 832, 832, 838, 838, 843, 843, 915, 915, 919, 919, 928, 928, 935, 935, 1002, 1002, 1008, 1008], "q = (1/2, 0, 0)": [60, 75, 80, 85, 92, 93, 100, 104, 108, 109, 115, 123, 123, 124, 138, 140, 142, 150, 160, 161, 170, 179, 180, 181, 183, 186, 188, 188, 197, 201, 205, 211, 215, 216, 219, 227, 233, 238, 239, 242, 245, 246, 256, 262, 273, 280, 285, 285, 289, 290, 292, 293, 307, 309, 309, 314, 316, 322, 328, 331, 331, 346, 353, 355, 364, 375, 383, 384, 390, 396, 402, 417, 429, 430, 434, 438, 449, 458, 465, 466, 466, 469, 475, 480, 491, 501, 503, 513, 570, 571, 580, 587, 775, 778, 784, 786, 817, 819, 822, 823, 828, 829, 833, 835, 835, 839, 842, 848, 911, 915, 919, 924, 928, 930, 932, 934, 1003, 1004, 1007, 1011], "q = (1/2, 1/2, 0)": [66, 66, 92, 92, 92, 92, 94, 94, 108, 108, 117, 117, 124, 124, 146, 146, 152, 152, 158, 158, 166, 166, 173, 173, 186, 186, 193, 193, 202, 202, 209, 209, 214, 214, 228, 228, 232, 232, 236, 236, 254, 254, 258, 258, 268, 268, 284, 284, 288, 288, 292, 292, 308, 308, 314, 314, 323, 323, 326, 326, 338, 338, 351, 351, 370, 370, 388, 388, 396, 396, 411, 411, 430, 430, 434, 434, 445, 445, 464, 464, 468, 468, 486, 486, 495, 495, 508, 508, 570, 570, 584, 584, 779, 779, 782, 782, 820, 820, 821, 821, 828, 828, 835, 835, 837, 837, 845, 845, 913, 913, 921, 921, 930, 930, 933, 933, 1004, 1004, 1008, 1008], "q = (1/2, 1/2, 1/2)": [69, 69, 76, 76, 87, 87, 87, 87, 104, 104, 119, 119, 133, 133, 145, 145, 148, 148, 156, 156, 168, 168, 170, 170, 189, 189, 190, 190, 204, 204, 209, 209, 223, 223, 230, 230, 240, 240, 243, 243, 249, 249, 256, 256, 272, 272, 281, 281, 283, 283, 292, 292, 307, 307, 314, 314, 319, 319, 325, 325, 338, 338, 352, 352, 358, 358, 369, 369, 396, 396, 401, 401, 439, 439, 440, 440, 446, 446, 463, 463, 478, 478, 479, 479, 494, 494, 508, 508, 576, 576, 582, 582, 777, 777, 777, 777, 821, 821, 822, 822, 829, 829, 831, 831, 840, 840, 842, 842, 916, 916, 918, 918, 930, 930, 933, 933, 1004, 1004, 1006, 1006]}, "dispersion_cm-1": {"(ζ, 0, 0)": {"ζ = 0": [0, 0, 0, 58, 65, 72, 72, 85, 87, 89, 103, 108, 108, 114, 126, 130, 138, "…", 968, 981, 986, 997, 1000], "ζ = 1/4*": [41, 56, 64, 67, 81, 83, 92, 105, 106, 110, 111, 118, 119, 127, 129, "…", 948, 992, 995, 1002, 1007], "ζ = 1/2": [60, 75, 80, 85, 93, 93, 100, 104, 108, 109, 115, 123, 123, 124, 138, "…", 934, 1003, 1004, 1007, 1011]}, "(0, ζ, 0)": {"ζ = 0": [0, 0, 0, 58, 65, 72, 72, 85, 87, 89, 103, 108, 108, 114, 126, 130, 138, "…", 964, 968, 986, 993, 1004], "ζ = 1/4*": [20, 24, 26, 58, 61, 63, 80, 82, 85, 91, 93, 104, 107, 117, 130, "…", 960, 972, 982, 996, 1003], "ζ = 1/2": [38, 38, 43, 43, 59, 59, 75, 75, 89, 89, 99, 99, 108, 108, 134, 134, 140, 140, 144, 144, 175, 175, 178, 178, 188, 188, 197, 197, 203, 203, "…", 924, 924, 932, 932, 955, 955, 977, 977, 1000, 1000]}, "(0, 0, ζ)": {"ζ = 0": [0, 0, 0, 58, 65, 72, 72, 85, 87, 89, 103, 108, 108, 114, 126, 130, 138, "…", 968, 975, 986, 993, 1000], "ζ = 1/4*": [28, 33, 48, 55, 68, 69, 75, 82, 88, 93, 96, 106, 113, 120, 127, "…", 960, 979, 985, 997, 1000], "ζ = 1/2": [50, 50, 59, 59, 72, 72, 73, 73, 89, 89, 104, 104, 115, 115, 130, 130, 144, 144, 148, 148, 161, 161, 175, 175, 188, 188, 195, 195, 203, 203, "…", 917, 917, 937, 937, 951, 951, 983, 983, 1000, 1000]}}, "density_of_states": {"bin_width_cm-1": 100, "percent_of_modes": [7, 17, 19, 15, 13, 6, 0, 3, 10, 8, 2]}, "mean_frequency_cm-1": 424, "mean_frequency_by_element_cm-1": {"Ti": 312, "As": 328, "O": 467}, "debye_temperature_of_the_mean_frequency_K": 813, "widest_gap_cm-1": 185, "branch_groups": [{"branches": 88, "range_cm-1": [0, 534], "kinetic_energy_percent": {"O": 64, "As": 22, "Ti": 13}}, {"branches": 4, "range_cm-1": [567, 588], "kinetic_energy_percent": {"O": 71, "As": 25}}, {"branches": 16, "range_cm-1": [773, 848], "kinetic_energy_percent": {"O": 84, "As": 16}}, {"branches": 12, "range_cm-1": [905, 1011], "kinetic_energy_percent": {"O": 92}}], "zero_point_energy_meV_per_atom": 78.8, "vibrational_free_energy_meV_per_atom": {"50 K": 79, "100 K": 77, "200 K": 69, "298 K": 54, "600 K": -27, "1000 K": -186}, "vibrational_entropy_J_per_K_mol_atoms": {"50 K": 1.3, "100 K": 4.5, "200 K": 11.7, "298 K": 18.0, "600 K": 32.1, "1000 K": 44.0}, "isochoric_heat_capacity_J_per_K_mol_atoms": {"50 K": 2.6, "100 K": 7.2, "200 K": 13.8, "298 K": 17.6, "600 K": 22.3, "1000 K": 23.9}, "isochoric_specific_heat_at_298_K_J_per_g_K": 0.568, "mean_on_site_force_constant_N_per_m": {"Ti": 345, "As": 766, "O": 284}, "rms_displacement_along_one_axis_at_298_K_Å": null, "rms_displacement_along_one_axis_at_0_K_Å": null, "rms_displacement_by_axis_at_298_K_Å": null}, "structure": {"cell": {"a": 5.129, "b": 12.952, "c": 9.63, "beta": 120.93}, "sites": [["Ti", "4e", 0.1394, 0.1535, 0.3454], ["As", "4e", 0.2678, 0.6893, 0.5608], ["As", "4e", 0.3779, 0.0157, 0.6901], ["O", "4e", 0.031, 0.1802, 0.1261], ["O", "4e", 0.1399, 0.5344, 0.2414], ["O", "4e", 0.1832, 0.7417, 0.1787], ["O", "4e", 0.2232, 0.1151, 0.5627], ["O", "4e", 0.3153, 0.5622, 0.6305], ["O", "4e", 0.4087, 0.2252, 0.9265], ["O", "4e", 0.4819, 0.0727, 0.3796]], "relaxed_in": "r²SCAN", "starting_structure": "a measured one from the Crystallography Open Database"}, "ground_state": {"method": "r²SCAN", "program": "dft", "energy_above_hull_meV_per_atom": 0, "magnetic_order": "none"}, "notes_on_the_results": {"notes": ["No mode is imaginary at the wavevectors that were calculated. Between them the interpolation dips to 20i cm⁻¹ in a few modes, which is probably its own error. Calculated directly at q = (1/6, 0, −1/3), where it gave 19i, the lowest mode is 40 cm⁻¹.", "The zone's boundary is listed only where a wave doubles the cell. The softest mode there has 46% of its kinetic energy on As, 40% on O and 15% on Ti. O moves furthest.", "The displacements are unsettled and may be far off, and the sums at 50 to 200 K are less sure than the rest, since they rest on the longest waves, which the interpolation makes too soft.", "The dispersion's lines are in the reciprocal axes of the conventional cell, and run from Γ up to the wave that doubles the primitive cell. A point with * is interpolated, which is least sure for the lowest branches, and can make a real mode imaginary. At ζ = 0 the longitudinal modes have their shift for that direction. Here the interpolation may well make the lowest modes too soft. Only the lowest and the highest modes are listed, and … stands for the rest."]}, "run_times": {"this_property": ["r²SCAN single point, 304 runs: from 14 s (40 atoms, 32 k-points) to 5.2 min (240 atoms, 9 k-points) on 16 vCPUs (AMD EPYC), summing to 4.4 h.", "r²SCAN DFPT permittivity and Born charges with their ground state (40 atoms, 24 k-points, further k-points of its own for the field's response): 34 s on 16 vCPUs (AMD EPYC).", "phonopy, phonon spectrum and thermal properties from given force constants (40 atoms): 14 s on 4 vCPUs (AMD EPYC).", "phonopy, phonon density of states from given force constants (40 atoms): 5 s on 4 vCPUs (AMD EPYC).", "phonopy, phonon dispersion from given force constants (40 atoms): 2 s on 4 vCPUs (AMD EPYC).", "Together these used 71 vCPU-hours."]}}